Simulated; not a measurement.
{"formula": "Ni2SnGe", "space_group": "P-6m2", "property": "electric field gradients and quadrupole couplings", "method": {"name": "r²SCAN", "program": "our DFT code", "known_error": "In our tests on 74 crystals, 83 quadrupole couplings of various elements lay typically 10% from the measured ones, and within 25% four times in five, though small ones can be far off."}, "notes": ["The gradients are for atoms at rest. Vzz is the tensor's principal value of largest size. A coupling is the size of eQVzz/h, for the isotope's tabulated quadrupole moment Q (Stone, IAEA, INDC(NDS)-0833, 2021).", "Spin–orbit coupling is left out, which can move the gradients at and beside Sn. In our tests it moved some heavy elements' by next to nothing, and Bi's in Bi₂Se₃ by over half.", "The gradient at Ni is less sure than the known error says. In our repeats of gradients over 0.3 × 10²¹ V/m² that passed our other checks, our DFT code's and VASP's sizes differed by over a quarter at 17 of 48 sites of Ni and 12 of 44 of Ir, against 4% of all others."], "caution": "Some of these results are doubtful; see the notes after them.", "values": {"sites": {"Ni": {"Vzz_1e21_V_per_m2": -2.36, "asymmetry": 0.0, "isotope": "61Ni", "quadrupole_coupling_size_MHz": 9.24, "highest_NQR_line_MHz": 4.62}, "Sn": {"Vzz_1e21_V_per_m2": 8.5, "asymmetry": 0.0}, "Ge": {"Vzz_1e21_V_per_m2": 5.2, "asymmetry": 0.0, "Vzz_axis": "along c", "isotope": "73Ge", "quadrupole_coupling_size_MHz": 24.6, "highest_NQR_line_MHz": 4.11}}}, "structure": {"cell": {"a": 3.777, "c": 4.99}, "sites": [["Ni", "2g", 0, 0, 0.263], ["Sn", "1c", "1/3", "2/3", 0], ["Ge", "1f", "2/3", "1/3", 0.5]], "relaxed_in": "r²SCAN", "starting_structure": "a calculated one from the Alexandria database"}, "ground_state": {"method": "r²SCAN", "program": "our DFT code", "energy_above_hull_meV_per_atom": 49, "magnetic_order": "none"}, "notes_on_the_results": {"notes": ["By Löwdin's projections, Ge's p orbital along the axis of Vzz holds 0.92 electrons, and the two across it 0.99 each on average. These counts move charge from anions to cations, so they compare only between sites with like neighbours, and to about 0.03 electron. In our tests an imbalance of under 0.2 electron followed the gradient poorly.", "At Ni and Sn, a coarser mesh of k-points may change the gradient by up to a quarter, or by 0.04 × 10²¹ V/m² where it is small.", "The remaining notes are on the crystal's structure and ground state.", "Another structure of this formula, one from Alexandria in space group P2_1/c, lies 19 meV per atom below the crystal."]}, "run_times": {"this_property": ["Our DFT code, r²SCAN single point with electric field gradients (4 atoms, 20,700 k-points): 44 s on 16 vCPUs (Intel Xeon).", "Our DFT code, r²SCAN single point with electric field gradients (4 atoms, 8,228 k-points): 68 s on 4 vCPUs (Intel Xeon).", "Our DFT code, r²SCAN single point (4 atoms, 3,900 k-points): 34 s on 4 vCPUs (Intel Xeon).", "Together these used 19 vCPU-minutes."]}}